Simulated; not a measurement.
{"formula": "Ba2AgAu2", "space_group": "C2/m", "property": "Bader charges", "method": {"name": "r²SCAN, with Bader's analysis of the density", "program": "our DFT code", "known_error": "In our tests on over 100 crystals, our DFT code's and VASP's mean charges of an element differed by 0.01 e in the median, and by about 0.3 e at most, in perchlorates, where our DFT code's match a calculation with all the electrons."}, "notes": ["Sites are numbered by element in the order of the structure's list, and are given only where an element's atoms differ by 0.05 e or more.", "A Bader charge is not an oxidation state: in a salt it's usually smaller, and in an alloy it also counts how the atoms share the space.", "Our own script averages the atoms' charges, and gives any maximum of the density on a bond between two like atoms of a non-metal or metalloid to those atoms.", "Electrons between the atoms, as in an electride, count as an atom's unless the density has a maximum there.", "The values leave out spin–orbit coupling."], "values": {"mean_charges_e": {"Ba": 1.27, "Ag": -0.46, "Au": -1.04}, "charges_of_unlike_sites_e": {"Ba1": 1.23, "Ba2": 1.31, "Au1": -0.89, "Au2": -1.19}, "mean_basin_volumes_Å3": {"Ba": 29.2, "Ag": 27.2, "Au": 34.9}}, "structure": {"cell": {"a": 11.983, "b": 4.739, "c": 12.407, "beta": 118.12}, "sites": [["Ba", "4i", 0.0866, 0, 0.3944], ["Ba", "4i", 0.3113, 0, 0.8589], ["Ag", "4i", 0.4123, 0, 0.1799], ["Au", "4i", 0.0516, 0, 0.918], ["Au", "4i", 0.3712, 0, 0.388]], "relaxed_in": "r²SCAN", "starting_structure": "a calculated one from the Alexandria database"}, "ground_state": {"method": "r²SCAN", "program": "our DFT code", "energy_above_hull_meV_per_atom": 14, "magnetic_order": "none"}, "run_times": {"this_property": ["Our DFT code, r²SCAN single point with Bader charges (10 atoms, 405 k-points): 23 s on 16 vCPUs (AMD EPYC)."]}}